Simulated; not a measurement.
{"formula": "In6S7", "space_group": "P2_1/m", "property": "a U for most anions' p and metals' d shells, and the gap", "method": {"name": "ACBN0, starting from the crystal as relaxed in r²SCAN", "program": "Octopus 16.4; Quantum ESPRESSO 7.5", "run_in": "PBEsol+U by ACBN0", "as_run": ["Octopus calculated a U, less its J, for each shell below, from its own orbitals and occupations by ACBN0, self-consistently in PBEsol, without spin or spin–orbit coupling and with no atom moved."], "by_quantity": ["band gap: PBEsol with ACBN0's U's"], "in_general": "ACBN0 gives most anions' p shells and most metals' filled or filling d shells a U, from their Hartree–Fock energy, self-consistently in PBEsol without spin–orbit coupling. Its orbitals aren't orthogonalised, which can change gaps by 1 eV. A magnet starts from its ground state's order, and its orbitals' states aren't searched. On 67 crystals, four magnetic, our tests missed measured gaps by 0.5 eV on average, and by up to 2.4. Octopus calculates the U's and the bands, and Quantum ESPRESSO checks the gap with the same U's. Our own scripts read the gaps from them."}, "notes": ["Octopus calculated a U, less its J, for each shell below, from its own orbitals and occupations by ACBN0, self-consistently in PBEsol, without spin or spin–orbit coupling and with no atom moved.", "The band edges were sought on the k-mesh, and at the ground state's own edges and nearest valleys."], "values": {"band_gap_by_ACBN0_in_eV": 0.26, "mean_U_of_the_most_electronegative_anion's_p_shell_by_ACBN0_in_eV": 4.7}, "structure": {"cell": {"a": 9.168, "b": 3.906, "c": 17.39, "beta": 101.98}, "sites": [["In", "2e", 0.0239, 0.25, 0.1035], ["In", "2e", 0.0711, 0.25, 0.6238], ["In", "2e", 0.327, 0.25, 0.9689], ["In", "2e", 0.4719, 0.25, 0.7768], ["In", "2e", 0.6442, 0.25, 0.4531], ["In", "2e", 0.8172, 0.25, 0.6875], ["S", "2e", 0.1163, 0.25, 0.8485], ["S", "2e", 0.1671, 0.25, 0.4971], ["S", "2e", 0.2381, 0.25, 0.2286], ["S", "2e", 0.537, 0.25, 0.0894], ["S", "2e", 0.5583, 0.25, 0.5898], ["S", "2e", 0.7511, 0.25, 0.324], ["S", "2e", 0.8313, 0.25, 0.9675]], "relaxed_in": "r²SCAN", "starting_structure": "a measured one from the Crystallography Open Database"}, "notes_on_the_results": {"notes": ["Hubbard U: In1 4d 16.03, In2 4d 15.91, In3 4d 16.03, In4 4d 16.13, In5 4d 16.06, In6 4d 16.08, S1 3p 4.74, S2 3p 4.54, S3 3p 4.80, S4 3p 4.69, S5 3p 4.88, S6 3p 4.66 and S7 3p 4.89 eV. No other shell gets one. A state counts towards a U by its share on that shell, so the U is smaller, often by half, where the shell's band mixes with another.", "Band gap: those U's give 0.26 eV (Quantum ESPRESSO, which checks it, gives 0.26 eV). It is direct. In plain PBEsol, on the same structure, the gap is 0.25 eV."]}, "run_times": {"this_calculation": ["Octopus, PBEsol ACBN0 self-consistent DFT+U ground state with a second run without U (26 atoms, 16 k-points, 24×54×102 real-space grid): 2.0 h on 32 vCPUs (Intel Xeon)."]}}